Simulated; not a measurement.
{"formula": "LiZnFeF6", "space_group": "P321", "property": "refractive index and optical absorption", "method": {"name": "r²SCAN+U by independent particles, moved to HSE06's gap, without excitons, local fields, phonons or spin–orbit coupling", "program": "dft", "known_error": "We have no test on magnets, and in our tests on 54 other crystals with direct gaps over 1.2 eV, it missed the refractive index measured below the gap by 3% on average."}, "notes": ["In a magnet one shift for all transitions is crude, and those within an ion's own shell, which colour many such crystals, are missing.", "The onsets share the error of HSE06's gap. In our tests on 44 magnetic insulators of 3d metals, HSE06 missed the measured gap, mostly an edge of absorption, by 0.7 eV on average, and was usually too wide.", "The remaining notes are on the crystal's structure and ground state.", "In our tests on five chlorides and bromides, the gap in r²SCAN with a U was up to 1.5 eV too narrow. We have tested no fluoride, whose gap may be several eV too narrow.", "r²SCAN+U can choose the wrong magnetic order, or give one to a crystal that really has none."], "structure": {"cell": {"a": 8.56, "c": 4.53}, "sites": [["Li", "1a", 0, 0, 0], ["Li", "2d", "1/3", "2/3", 0.4958], ["Zn", "3e", 0.6473, 0, 0], ["Fe", "3f", 0.3146, 0, 0.5], ["F", "6g", 0.1076, 0.5377, 0.2636], ["F", "6g", 0.1095, 0.8858, 0.2392], ["F", "6g", 0.2188, 0.7798, 0.7306]], "relaxed_in": "r²SCAN+U (U = 2.5 eV on Fe)", "starting_structure": "a guess, made by putting other elements into another crystal's structure, and relaxing or resizing it with learned potentials"}, "values": {"refractive_index_at_long_wavelengths": 1.54, "electronic_permittivity": 2.39, "refractive_index_at_589_nm": 1.56, "birefringence_at_long_wavelengths": 0.004, "birefringence_at_589_nm": 0.003, "abbe_number": 46, "onset_of_direct_absorption_at_1_per_μm_eV": 5.16, "onset_above_band_gap_eV": 0.04, "onset_of_direct_absorption_at_10_per_μm_eV": 6.1, "direct_absorption_at_589_nm_per_μm": 0, "efficiency_of_an_ideal_solar_cell_0.5_μm_thick_by_direct_absorption_percent": 0.0}, "ground_state": {"method": "r²SCAN+U", "program": "dft", "energy_above_hull_meV_per_atom": 0, "magnetic_order": "antiferromagnetic"}, "notes_on_the_results": {"notes": ["Every transition is moved up by 1.49 eV, which makes the least direct gap 5.13 eV, as in HSE06. That is also its band gap.", "The transition across r²SCAN+U's least direct gap is weak: its Kane energy 2|p|²/m is 0.01 eV, as a mean over polarisations (0.02 across c and 0.00 along c). That is summed over the 2 transitions within about 0.03 eV of the lowest. No transition at that point up to 3.0 eV higher has a mean Kane energy of 1 eV.", "The polarisations' onsets lie close together: their spread, from where one reaches 1 per μm to where all do, is 0.01 eV.", "Up to 12 eV, the mean ε₂, smoothed by 0.1 eV, has peaks of 1.7 at 6.3 eV, 1.4 at 6.8 eV, 1.2 at 8.7 eV and 1.3 at 10.2 eV."]}, "run_times": {"this_property": ["HSE06 single point with band energies (54 atoms, 18 k-points, bands at 3 k-points, spin-polarised): 3.1 min on 32 vCPUs (Intel Xeon).", "r²SCAN+U single point with independent-particle optics (54 atoms, 100 k-points, 385 bands, k·p interpolation between the k-points, spin-polarised): 5.8 min on 16 vCPUs (Intel Xeon).", "r²SCAN+U single point with independent-particle optics (54 atoms, 100 k-points, 1 k-point for the optics, 114 empty bands, spin-polarised): 5.5 min on 16 vCPUs (Intel Xeon).", "Together these used 4.7 vCPU-hours."]}}